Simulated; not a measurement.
{"material": "Mo₃Si on InGaAs₂(110)", "family": "semiconductors under one contact", "design": {"semiconductor": "InGaAs2", "face": "(110)", "contact": "Mo3Si"}, "name": "Mo₃Si on InGaAs₂(110)", "semiconductor": "InGaAs2", "semiconductor_face": "(110)", "contact": "Mo3Si", "contact_structure": "A15", "contact_space_group": "Pm-3n", "spin": "none, so any magnetic order is left out", "terminating_element": null, "segregated_element": null, "method": "Periodic cells of alternating semiconductor and contact, each with two interfaces and its own orientation of the contact, which takes the strain. The learned potential PET-MAD chose each cell's endings and arrangement. Our DFT code then relaxed all but the semiconductor's middle in r²SCAN (PAW, 480 eV). A barrier joins r²SCAN's Fermi level to the bulk's HSE06 band edges through the electrostatic potential in that middle, with spin–orbit coupling in the valence edge. It and the interface energy are means of the cell's two interfaces. The interface energy is against the bulk semiconductor and the strained contact, whose strain energy is the learned potential's, at the chemical potentials given, which are in the middle of any range that is left free, and against the pure element for any added atoms. That with no reservoir has each cell at the potentials that favour it least, of those that the two crystals allow with the difference between the two mixed elements held as given. A relaxation has settled once its forces are under 0.12 eV/Å and the next step promises under 0.03 eV, or once they are under 0.35 eV/Å and two steps have gained under 0.03 eV.", "check_against_measurements": {"summary": "The calculated electron barriers were compared with 84 published values, for cleanly laid metals and a few silicides on 16 semiconductors, and their difference between two semiconductors under one contact was 0.42 eV off (root mean square), or 0.38 eV without two partly finished cases. Diamond, SiC, GaN and ZnO were then set aside, as their barriers had been 0.6 to 1.2 eV off in separate checks of changing the contact, and on the other eleven it was 0.30 eV off, against 0.58 eV for predicting none, with barriers that were 0.16 eV too low on average, and nearly 0.4 eV on ZnS, ZnTe and CdTe. The difference between two contacts on one III–V crystal was worse than predicting none, and so was that between two nitrides or other such compounds on Si or Ge. On Ge, counting a later comparison, six of the seven contacts that were calculated under 0.35 eV measure 0.49 to 0.60. The ordered alloys, InAs, GaSb, AlSb, AlP, BP, BAs, BeTe, CdSe, the polar faces of CdS, compound contacts on any of these but Si and Ge, hole barriers, interface energies and the effect of changing the face are unchecked.", "properties": {"electron barrier": {"bar": "missed, with an error in a change of 0.42 eV, against a bar of 0.40 and 1.50 for predicting no change, once two partly finished cases are counted", "least_change_taken_as_resolved": "0.45 eV"}}, "failed": {"a barrier's change between two contacts on one III–V crystal": "an error in a change of 0.22 eV, against a bar of 0.40 and 0.17 for predicting no change", "a barrier's change between two nitrides or other such compounds on Si or Ge": "an error in a change of 0.36 eV, against a bar of 0.40 and 0.26 for predicting no change"}}, "notes": ["with one cell, the barrier is that of the arrangement found, and another search could give a different one", "arsenic's chemical potential is against its layers as r²SCAN relaxed them, which lie much further apart than in grey arsenic", "every interface is clean and at 0 K; the search lets the outer 3 to 4 Å of each crystal mix, which for a reactive metal can take up most or all of the contact, as that may be only 11 Å thick", "the search is short and can miss the lowest arrangement, and the barriers have no image lowering or band bending", "the k-mesh is shifted to leave out the zone's centre, so states at a band's very edge aren't sampled; a negative barrier means that the Fermi level lies in the band, and its size is rough", "VASP supplied the band edges' small steps from the k-mesh to the true extrema, and the spin–orbit shift", "the two mixed elements' chemical potentials differ as the energies of formation of InAs and GaAs do, or as nearly as the contact allows", "InGaAs₂ is an ordered crystal, which stands for the alloy with equal parts"], "caution": "Some of these results are doubtful; see the notes after them.", "electron_barrier_eV": -0.16, "hole_barrier_eV": 0.68, "hse06_band_gap_eV": 0.52, "interface_energy_J_per_m2": 1.67, "interface_energy_with_no_reservoir_J_per_m2": 1.84, "values_are": "means over the cells", "cells_without_a_result": 0, "barrier_standard_error_eV": 0.14, "barrier_standard_error_is": "from the 0.14 eV by which such a contact's cells usually scatter", "chemical_potentials_against_the_elements_eV": {"In": -0.36, "Ga": -0.49, "As": -0.36, "Mo": -0.22, "Si": -0.66}, "cells": [{"contact_face": "(110)", "contact_strains_percent": [-1.0, -1.8], "area_angstrom2": 98.4, "formula": "As53Ga28In24Mo64Si24", "electron_barrier_eV": -0.16, "hole_barrier_eV": 0.68, "interface_energy_J_per_m2": 1.67, "rough_electron_barriers_at_the_semiconductors_upper_and_lower_faces_from_the_field_in_its_middle_eV": [-0.27, -0.06], "k_mesh": [4, 2, 1], "largest_force_eV_per_angstrom": 0.074, "relaxation_settled": true, "thickest_mixed_layer_angstrom": 0.1, "contact_atoms": 88, "contact_atoms_over_3.6_angstrom_from_the_semiconductors": 58, "structure_from_the_learned_potential": {"lattice_angstrom": [[8.308, 0.0, 0.0], [0.0, 11.84, 0.0], [-1.826, 2.23, 40.287]], "species": ["Mo", "Mo", "Mo", "Mo", "Mo", "Mo", "Si", "Si", "Si", "Si", "Si", "Si", "Mo", "Mo", "Mo", "Mo", "Mo", "Mo", "As", "Mo", "Mo", "Mo", "Mo", "As", "Ga", "Ga", "As", "Ga", "Ga", "As", "As", "As", "As", "As", "In", "As", "In", "In", "In", "Ga", "Ga", "Ga", "Ga", "As", "As", "As", "As", "As", "In", "As", "In", "As", "In", "As", "In", "Ga", "As", "Ga", "As", "Ga", "As", "Ga", "As", "As", "In", "As", "In", "As", "In", "As", "In", "Ga", "As", "Ga", "As", "Ga", "As", "Ga", "As", "As", "In", "As", "In", "As", "In", "As", "In", "Ga", "As", "Ga", "As", "Ga", "As", "Ga", "As", "As", "As", "As", "As", "In", "In", "In", "In", "Ga", "Ga", "Ga", "Ga", "As", "As", "As", "As", "As", "In", "As", "As", "In", "As", "In", "In", "Ga", "Ga", "As", "As", "Ga", "As", "As", "Ga", "Si", "Si", "Si", "Si", "Si", "Si", "Mo", "Mo", "Mo", "Mo", "Mo", "Mo", "Mo", "Mo", "Mo", "Mo", "Mo", "Mo", "Mo", "Mo", "Mo", "Mo", "Mo", "Mo", "Si", "Si", "Si", "Si", "Si", "Si", "Mo", "Mo", "Mo", "Mo", "Mo", "Mo", "Mo", "Mo", "Mo", "Mo", "Mo", "Mo", "Mo", "Mo", "Mo", "Mo", "Mo", "Mo", "Si", "Si", "Si", "Si", "Si", "Si", "Mo", "Mo", "Mo", "Mo", "Mo", "Mo", "Mo", "Mo", "Mo", "Mo", "Mo", "Mo"], "cartesian_positions_angstrom": [[1.066, 10.704, -15.465], [1.125, 1.875, -15.451], [3.819, 6.75, -15.435], [6.676, 5.804, -15.421], [6.581, 2.775, -15.398], [3.875, 9.77, -15.393], [5.927, 8.246, -14.688], [3.148, 0.44, -14.667], [1.732, 8.189, -14.643], [7.337, 0.354, -14.6], [4.564, 4.288, -14.597], [0.41, 4.312, -14.557], [7.888, 9.695, -13.658], [5.433, 10.662, -13.627], [5.062, 1.741, -13.578], [2.549, 2.953, -13.582], [2.45, 5.703, -13.571], [8.018, 6.913, -13.517], [2.162, 10.32, -13.099], [5.277, 6.292, -13.038], [3.83, 8.366, -13.005], [8.242, 2.155, -12.995], [6.634, 4.2, -12.972], [6.288, 8.461, -11.975], [0.684, 4.675, -11.894], [4.1, 4.285, -11.852], [1.667, 7.463, -11.832], [8.072, 11.63, -11.706], [3.954, 11.828, -11.632], [1.966, 1.57, -11.463], [6.266, 2.017, -11.401], [4.092, 10.546, -9.425], [8.301, 10.587, -9.394], [0.097, 4.618, -9.349], [2.014, 8.898, -9.454], [4.103, 4.503, -9.293], [6.22, 9.017, -9.339], [2.053, 2.903, -9.154], [6.283, 3.148, -9.029], [4.132, 11.793, -7.274], [4.147, 5.955, -7.282], [0.051, 5.958, -7.28], [-0.0, 11.812, -7.251], [6.242, 7.304, -7.344], [2.095, 7.343, -7.331], [6.23, 1.298, -7.223], [2.07, 1.277, -7.175], [0.0, 10.478, -5.193], [6.231, 8.88, -5.193], [0.0, 4.557, -5.193], [6.231, 2.96, -5.193], [4.154, 10.478, -5.193], [2.077, 8.88, -5.193], [4.154, 4.557, -5.193], [2.077, 2.96, -5.193], [0.0, 0.0, -3.116], [6.231, 7.283, -3.116], [0.0, 5.92, -3.116], [6.231, 1.363, -3.116], [4.154, 0.0, -3.116], [2.077, 7.283, -3.116], [4.154, 5.92, -3.116], [2.077, 1.363, -3.116], [0.0, 10.478, -1.038], [6.231, 8.88, -1.038], [0.0, 4.557, -1.038], [6.231, 2.96, -1.038], [4.154, 10.478, -1.038], [2.077, 8.88, -1.038], [4.154, 4.557, -1.038], [2.077, 2.96, -1.038], [0.0, 0.0, 1.038], [6.231, 7.283, 1.038], [0.0, 5.92, 1.038], [6.231, 1.363, 1.038], [4.154, 0.0, 1.038], [2.077, 7.283, 1.038], [4.154, 5.92, 1.038], [2.077, 1.363, 1.038], [0.0, 10.478, 3.116], [6.231, 8.88, 3.116], [0.0, 4.557, 3.116], [6.231, 2.96, 3.116], [4.154, 10.478, 3.116], [2.077, 8.88, 3.116], [4.154, 4.557, 3.116], [2.077, 2.96, 3.116], [0.0, 0.0, 5.193], [6.231, 7.283, 5.193], [0.0, 5.92, 5.193], [6.231, 1.363, 5.193], [4.154, 0.0, 5.193], [2.077, 7.283, 5.193], [4.154, 5.92, 5.193], [2.077, 1.363, 5.193], [0.001, 4.534, 7.252], [4.154, 4.53, 7.256], [0.005, 10.479, 7.272], [4.142, 10.482, 7.282], [6.223, 8.898, 7.248], [2.073, 8.873, 7.268], [6.232, 2.942, 7.281], [2.077, 2.937, 7.285], [8.274, 5.894, 9.302], [4.136, 5.892, 9.305], [0.021, 11.872, 9.319], [4.15, 11.852, 9.351], [6.207, 7.258, 9.308], [2.063, 7.239, 9.335], [6.233, 1.356, 9.39], [2.086, 1.395, 9.423], [0.031, 10.412, 11.328], [6.212, 8.934, 11.296], [8.239, 4.556, 11.39], [4.177, 4.546, 11.401], [2.144, 8.853, 11.381], [4.148, 10.51, 11.451], [2.075, 3.044, 11.49], [6.253, 2.875, 11.525], [4.101, 5.918, 13.417], [8.186, 5.907, 13.428], [6.109, 7.317, 13.429], [1.922, 7.264, 13.506], [0.397, 11.322, 13.539], [1.55, 1.62, 13.622], [5.66, 1.59, 13.754], [4.392, 11.273, 13.831], [5.458, 8.549, 15.421], [8.228, 4.472, 15.437], [7.012, 0.626, 15.441], [1.377, 8.604, 15.439], [4.132, 4.524, 15.474], [2.69, 0.6, 15.471], [3.564, 10.117, 16.016], [3.258, 6.925, 16.011], [6.029, 2.964, 16.027], [6.346, 6.144, 16.019], [0.518, 10.857, 16.056], [0.796, 2.211, 16.066], [6.196, 10.491, 17.041], [7.578, 8.511, 17.051], [2.026, 4.56, 17.059], [0.642, 6.536, 17.065], [3.42, 2.59, 17.089], [4.811, 0.625, 17.091], [4.861, 5.114, 17.831], [4.749, 7.974, 17.826], [7.519, 4.051, 17.858], [2.086, 9.026, 17.876], [7.624, 1.152, 17.882], [1.983, 11.928, 17.887], [4.106, 10.471, 18.72], [6.867, 6.543, 18.731], [1.332, 2.596, 18.758], [8.271, 10.488, 18.748], [2.74, 6.539, 18.726], [5.509, 2.613, 18.74], [6.183, 9.001, 19.593], [0.643, 5.062, 19.604], [3.419, 1.106, 19.611], [6.182, 11.965, 19.603], [0.652, 8.014, 19.602], [3.424, 4.08, 19.602], [4.803, 6.54, 20.487], [7.569, 2.592, 20.492], [2.034, 10.487, 20.492], [3.419, 8.512, 20.486], [6.188, 4.567, 20.493], [0.648, 0.618, 20.496], [7.566, 9.982, 21.372], [2.033, 6.047, 21.368], [4.798, 2.098, 21.369], [4.802, 10.979, 21.366], [7.569, 7.032, 21.38], [2.046, 3.098, 21.365], [1.333, 8.511, 22.229], [4.119, 4.567, 22.236], [6.877, 0.618, 22.229], [5.494, 8.508, 22.229], [8.265, 4.569, 22.228], [2.722, 0.626, 22.245], [3.436, 7.041, 23.122], [6.199, 3.081, 23.113], [0.65, 10.988, 23.115], [3.391, 9.99, 23.108], [6.18, 6.022, 23.134], [0.645, 2.1, 23.097], [2.046, 4.59, 23.952], [4.795, 0.618, 23.966], [7.557, 8.495, 24.001], [0.651, 6.541, 23.964], [3.414, 2.595, 24.011], [6.177, 10.474, 23.949]]}, "structure_relaxed_in_r2scan": {"lattice_angstrom": [[8.308, 0.0, 0.0], [0.0, 11.84, 0.0], [-1.811, 2.241, 40.341]], "species": ["Mo", "Mo", "Mo", "Mo", "Mo", "Mo", "Si", "Si", "Si", "Si", "Si", "Si", "Mo", "Mo", "Mo", "Mo", "Mo", "Mo", "As", "Mo", "Mo", "Mo", "Mo", "As", "Ga", "Ga", "As", "Ga", "Ga", "As", "As", "As", "As", "As", "In", "As", "In", "In", "In", "Ga", "Ga", "Ga", "Ga", "As", "As", "As", "As", "As", "In", "As", "In", "As", "In", "As", "In", "Ga", "As", "Ga", "As", "Ga", "As", "Ga", "As", "As", "In", "As", "In", "As", "In", "As", "In", "Ga", "As", "Ga", "As", "Ga", "As", "Ga", "As", "As", "In", "As", "In", "As", "In", "As", "In", "Ga", "As", "Ga", "As", "Ga", "As", "Ga", "As", "As", "As", "As", "As", "In", "In", "In", "In", "Ga", "Ga", "Ga", "Ga", "As", "As", "As", "As", "As", "In", "As", "As", "In", "As", "In", "In", "Ga", "Ga", "As", "As", "Ga", "As", "As", "Ga", "Si", "Si", "Si", "Si", "Si", "Si", "Mo", "Mo", "Mo", "Mo", "Mo", "Mo", "Mo", "Mo", "Mo", "Mo", "Mo", "Mo", "Mo", "Mo", "Mo", "Mo", "Mo", "Mo", "Si", "Si", "Si", "Si", "Si", "Si", "Mo", "Mo", "Mo", "Mo", "Mo", "Mo", "Mo", "Mo", "Mo", "Mo", "Mo", "Mo", "Mo", "Mo", "Mo", "Mo", "Mo", "Mo", "Si", "Si", "Si", "Si", "Si", "Si", "Mo", "Mo", "Mo", "Mo", "Mo", "Mo", "Mo", "Mo", "Mo", "Mo", "Mo", "Mo"], "cartesian_positions_angstrom": [[1.06, 10.704, -15.472], [1.116, 1.869, -15.46], [3.804, 6.745, -15.439], [6.664, 5.801, -15.437], [6.565, 2.756, -15.418], [3.872, 9.764, -15.418], [5.935, 8.245, -14.728], [3.148, 0.434, -14.693], [1.705, 8.2, -14.682], [7.304, 0.349, -14.618], [4.54, 4.272, -14.656], [0.395, 4.314, -14.596], [7.875, 9.695, -13.659], [5.418, 10.62, -13.629], [5.05, 1.732, -13.625], [2.512, 2.947, -13.597], [2.422, 5.677, -13.619], [8.022, 6.955, -13.508], [2.16, 10.331, -13.118], [5.309, 6.282, -13.076], [3.82, 8.335, -13.072], [8.231, 2.135, -13.014], [6.627, 4.151, -13.027], [6.257, 8.449, -11.944], [0.614, 4.726, -11.882], [4.109, 4.276, -11.874], [1.72, 7.391, -11.798], [8.139, 11.615, -11.683], [4.114, 11.834, -11.591], [2.018, 1.528, -11.491], [6.258, 1.977, -11.416], [4.105, 10.555, -9.401], [8.314, 10.598, -9.382], [0.091, 4.625, -9.346], [2.019, 8.886, -9.49], [4.072, 4.517, -9.312], [6.238, 9.009, -9.34], [2.035, 2.892, -9.182], [6.264, 3.161, -9.071], [4.138, 11.809, -7.269], [4.142, 5.948, -7.289], [0.061, 5.954, -7.276], [-0.005, 11.83, -7.247], [6.246, 7.297, -7.335], [2.098, 7.353, -7.33], [6.226, 1.322, -7.236], [2.069, 1.288, -7.178], [0.0, 10.478, -5.193], [6.231, 8.88, -5.193], [0.0, 4.557, -5.193], [6.231, 2.96, -5.193], [4.154, 10.478, -5.193], [2.077, 8.88, -5.193], [4.154, 4.557, -5.193], [2.077, 2.96, -5.193], [0.0, 0.0, -3.116], [6.231, 7.283, -3.116], [0.0, 5.92, -3.116], [6.231, 1.363, -3.116], [4.154, 0.0, -3.116], [2.077, 7.283, -3.116], [4.154, 5.92, -3.116], [2.077, 1.363, -3.116], [0.0, 10.478, -1.038], [6.231, 8.88, -1.038], [0.0, 4.557, -1.038], [6.231, 2.96, -1.038], [4.154, 10.478, -1.038], [2.077, 8.88, -1.038], [4.154, 4.557, -1.038], [2.077, 2.96, -1.038], [0.0, 0.0, 1.038], [6.231, 7.283, 1.038], [0.0, 5.92, 1.038], [6.231, 1.363, 1.038], [4.154, 0.0, 1.038], [2.077, 7.283, 1.038], [4.154, 5.92, 1.038], [2.077, 1.363, 1.038], [0.0, 10.478, 3.116], [6.231, 8.88, 3.116], [0.0, 4.557, 3.116], [6.231, 2.96, 3.116], [4.154, 10.478, 3.116], [2.077, 8.88, 3.116], [4.154, 4.557, 3.116], [2.077, 2.96, 3.116], [0.0, 0.0, 5.193], [6.231, 7.283, 5.193], [0.0, 5.92, 5.193], [6.231, 1.363, 5.193], [4.154, 0.0, 5.193], [2.077, 7.283, 5.193], [4.154, 5.92, 5.193], [2.077, 1.363, 5.193], [-0.007, 4.542, 7.245], [4.143, 4.539, 7.256], [-0.002, 10.48, 7.264], [4.136, 10.478, 7.258], [6.22, 8.895, 7.26], [2.066, 8.871, 7.276], [6.224, 2.952, 7.277], [2.068, 2.94, 7.288], [8.262, 5.902, 9.301], [4.123, 5.896, 9.321], [0.001, 11.858, 9.32], [4.138, 11.86, 9.308], [6.191, 7.265, 9.321], [2.046, 7.248, 9.346], [6.222, 1.358, 9.362], [2.069, 1.39, 9.409], [-0.03, 10.429, 11.345], [6.166, 8.925, 11.329], [8.254, 4.559, 11.363], [4.188, 4.548, 11.401], [2.085, 8.87, 11.397], [4.101, 10.515, 11.383], [2.085, 3.039, 11.482], [6.268, 2.874, 11.506], [4.111, 5.917, 13.448], [8.206, 5.873, 13.457], [6.132, 7.315, 13.473], [1.935, 7.296, 13.53], [0.283, 11.404, 13.559], [1.619, 1.577, 13.598], [5.742, 1.531, 13.701], [4.211, 11.365, 13.718], [5.476, 8.554, 15.464], [8.253, 4.462, 15.434], [6.965, 0.564, 15.486], [1.392, 8.606, 15.472], [4.156, 4.509, 15.49], [2.709, 0.607, 15.525], [3.622, 10.161, 16.026], [3.255, 6.898, 16.019], [5.993, 2.895, 16.029], [6.373, 6.167, 16.048], [0.52, 10.859, 16.08], [0.827, 2.212, 16.082], [6.204, 10.473, 17.084], [7.595, 8.508, 17.075], [2.044, 4.572, 17.066], [0.663, 6.537, 17.1], [3.429, 2.587, 17.114], [4.824, 0.612, 17.122], [4.88, 5.108, 17.825], [4.745, 7.984, 17.852], [7.535, 4.04, 17.832], [2.111, 9.044, 17.892], [7.644, 1.141, 17.891], [1.988, 11.916, 17.917], [4.106, 10.462, 18.769], [6.86, 6.533, 18.749], [1.331, 2.587, 18.778], [8.291, 10.486, 18.786], [2.764, 6.548, 18.743], [5.541, 2.626, 18.757], [6.197, 8.99, 19.637], [0.646, 5.059, 19.623], [3.434, 1.109, 19.645], [6.195, 11.97, 19.64], [0.668, 8.02, 19.629], [3.442, 4.085, 19.628], [4.812, 6.535, 20.509], [7.582, 2.587, 20.514], [2.047, 10.482, 20.527], [3.43, 8.509, 20.523], [6.203, 4.571, 20.523], [0.66, 0.615, 20.532], [7.583, 9.99, 21.391], [2.047, 6.055, 21.361], [4.808, 2.108, 21.385], [4.812, 10.972, 21.38], [7.584, 7.02, 21.383], [2.053, 3.092, 21.366], [1.336, 8.51, 22.26], [4.131, 4.573, 22.262], [6.887, 0.619, 22.256], [5.507, 8.504, 22.256], [8.281, 4.558, 22.253], [2.732, 0.624, 22.269], [3.448, 7.051, 23.134], [6.211, 3.089, 23.132], [0.669, 10.986, 23.133], [3.392, 9.981, 23.12], [6.19, 6.036, 23.139], [0.654, 2.094, 23.11], [2.06, 4.588, 23.95], [4.812, 0.62, 23.973], [7.563, 8.488, 24.027], [0.654, 6.532, 23.966], [3.425, 2.588, 24.002], [6.188, 10.481, 23.972]]}}], "notes_on_the_results": {"notes": ["at electron barriers under 0.17 eV the Fermi level is inside r²SCAN's own conduction band, whose electrons may hold the barrier up", "the search could add or remove atoms at the chemical potentials given, as if from a reservoir, and the interface energy includes what that gained; had the two crystals been their only source, with pure elements left over or the alloy's proportions shifted, the same cells would give 1.84 J/m², or less if those elements reacted in turn", "the calculated gap is 0.2 to 0.4 eV narrower than the measured one"]}, "run_times": ["structure search with the learned potential PET-MAD, 2 runs (143 to 193 atoms): 595 to 699 s each on 16 vCPUs (Intel Xeon).", "r²SCAN relaxation in our DFT code (193 atoms): 519 s on 60 vCPUs (AMD EPYC).", "r²SCAN single point in our DFT code (193 atoms): 562 s on 60 vCPUs (AMD EPYC)."]}